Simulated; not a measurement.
{"formula": "K2MnNb6Cl18", "space_group": "R-3", "property": "magnetic ground state among collinear orders", "method": {"name": "r²SCAN+U (U = 1.7 eV on Mn)", "program": "dft", "known_error": "On oxides and halides with a U in our tests, it told rightly whether a magnet has a net moment or is an antiferromagnet in 158 of 184, missed measured ordered moments by 0.3 μB on average, and gave an order to 10 of 11 that really have none. Its competing phases and elements may have used one too. Put on one zero, their energies agreed within 0.13 meV per atom in nine of ten, but about one magnetic run in fifty ended in another state."}, "notes": ["The moments are spins alone, and a site's is that within a sphere whose radius is about 0.4 of its atom's shortest bond.", "In our tests on five chlorides and bromides, the gap in r²SCAN with a U was up to 1.5 eV too narrow."], "caution": "Some of these results are doubtful; see the notes after them.", "values": {"magnetic_order": "ferromagnetic", "kind_of_order_is_decided_in_this_method": false, "net_moment_μB_per_formula_unit": 5.0, "magnetisation_T": 0.093, "site_moments_μB": {"Mn": 4.55}, "list_of_orders": [{"order": "spins opposed in none of the Mn–Mn pairs at 9.23 Å and all at 10.00 Å", "energy_meV_per_magnetic_atom": -0.1}, {"order": "spins opposed in 2/3 of the Mn–Mn pairs at 9.23 Å and 1/3 at 10.00 Å", "energy_meV_per_magnetic_atom": -0.1}, {"order": "spins opposed in 2/3 of the Mn–Mn pairs at 9.23 Å and 2/3 at 10.00 Å", "energy_meV_per_magnetic_atom": 0.0}, {"order": "parallel spins", "energy_meV_per_magnetic_atom": 0}]}, "structure": {"cell": {"a": 9.226, "c": 25.384}, "sites": [["K", "6c", 0, 0, 0.2775], ["Mn", "3a", 0, 0, 0], ["Nb", "18f", 0.0426, 0.2007, 0.5469], ["Cl", "18f", 0.0293, 0.2436, 0.9413], ["Cl", "18f", 0.0496, 0.2355, 0.389], ["Cl", "18f", 0.0504, 0.2445, 0.1675]], "relaxed_in": "r²SCAN+U (U = 1.7 eV on Mn)", "starting_structure": "a calculated one from the Materials Project"}, "ground_state": {"method": "r²SCAN+U", "program": "dft", "energy_above_hull_meV_per_atom": 0}, "notes_on_the_results": {"notes": ["By their coarse meshes of k-points, the list's energies can be several meV off.", "The magnetic order is undecided, since the lowest states are too close to rank with confidence. One of them has opposed spins and no net moment, and the values are for another. The spins lie 9.2 Å or more apart and hardly couple, so they would be paramagnetic at all but the lowest temperatures.", "No state is clearly lower than this one, of those found from four collinear starts. The list's distances and energies, per Mn, are from rougher runs with fewer k-points, on the structure relaxed from parallel spins. With the full k-points, and relaxed only where that promised a gain, the best other state lies 0.1 meV per Mn lower. That is so slight that parallel spins are shown by convention."]}}